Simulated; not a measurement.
{"formula": "Bi2GeO5", "space_group": "Cmc2_1", "property": "relaxed structure and formation energy", "method": {"name": "r²SCAN", "program": "dft", "known_error": "On oxides and halides in our tests, it missed measured formation enthalpies by 0.07 eV per atom and volumes by 1% on average. Its competing phases and elements may have used one too. Put on one zero, their energies agreed within 0.13 meV per atom in nine of ten, but about one magnetic run in fifty ended in another state."}, "notes": ["A learned potential took the relaxation's first steps, and DFT finished it. No distortion of lower symmetry was looked for, except any that an order of spins or orbitals brings, so the crystal may be unstable against one.", "The values with spin–orbit coupling rest on a further run, with no atom moved. All the others leave it out. In our tests on four compounds of Pb, formation energies lay 0.12 eV per atom below measured enthalpies on average without the coupling, and 0.03 below with it.", "The hull is built from a list of measured and predicted phases of these elements, in the same method. Most of those were relaxed by a learned potential and then loosely by DFT, which in a few left the potential's cell as it was.", "Without spin–orbit coupling, which lowers free atoms of Tl, Pb, Bi and Po, the cohesive energy is too high.", "A label such as O1 counts that element's sites, in the structure's order.", "The formation energy is relative to rhombohedral Bi, diamond Ge and O₂ molecules.", "With spin–orbit coupling a gap in r²SCAN is usually too narrow, so it needn't be nearer the real one than the gap without."], "caution": "Some of these results are doubtful; see the notes after them.", "values": {"formation_energy_eV_per_atom": -1.532, "energy_above_hull_meV_per_atom": 9, "cohesive_energy_eV_per_atom": 4.36, "band_gap_eV": 3.01, "gap_is_direct": false, "least_direct_gap_eV": 3.13, "density_g_per_cm3": 8.09, "volume_Å3_per_atom": 14.65, "magnetic_order": "none", "formation_energy_with_spin_orbit_eV_per_atom": -1.412, "band_gap_with_spin_orbit_eV": 2.74, "least_direct_gap_with_spin_orbit_eV": 2.92, "dimensions_of_bonding": 3, "is_polar": true, "nearest_neighbours_Å": {"Ge–O": 1.73, "Bi–O": 2.17}, "neighbours": {"Bi": "6 O at 2.17 to 2.57 Å", "Ge": "4 O (2 at 1.73, 1 at 1.79 and 1 at 1.80 Å) [GeO₄ tetrahedron, angles 106 to 121°]", "O1": "2 Ge at 1.79 and 1.80 Å (142° apart)", "O2": "1 Ge at 1.73 Å and 2 Bi at 2.48 and 2.49 Å", "O3": "4 Bi at 2.17 to 2.57 Å"}, "shortest_distances_of_other_pairs_Å": {"Ge–Ge": 3.39, "Bi–Bi": 3.63, "Bi–Ge": 3.66}, "lowest_mixture_of_other_formulas": [{"formula": "Bi4Ge3O12", "space_group": "I-43d", "share_of_atoms": 0.742, "formation_energy_eV_per_atom": -1.602, "structure_is_from": "the Materials Project"}, {"formula": "Bi12GeO20", "space_group": "I23", "share_of_atoms": 0.258, "formation_energy_eV_per_atom": -1.363, "structure_is_from": "the Materials Project"}], "energy_above_that_mixture_meV_per_atom": 9}, "measured": ["Measured on Bi2GeO5 (orthorhombic, Cmc21): optical gap 3.35 eV (powder, nanostructure, from absorption edge near 370 nm, nanosheet microflowers, UV-vis diffuse reflectance).", "Measured: volume 14.46 Å³/atom (diffraction)."], "structure": {"cell": {"a": 15.722, "b": 5.519, "c": 5.401}, "sites": [["Bi", "8b", 0.1684, 0.2193, 0], ["Ge", "4a", 0, 0.3138, 0.4578], ["O", "4a", 0, 0.4163, 0.7719], ["O", "8b", 0.0959, 0.1682, 0.4065], ["O", "8b", 0.2481, 0.0146, 0.7236]], "relaxed_in": "r²SCAN", "before_relaxation": {"source": "a calculated one from the Materials Project", "space_group": "Cmc2_1", "cell": {"a": 15.693, "b": 5.511, "c": 5.375}, "sites": [["Bi", "8b", 0.1685, 0.2217, 0], ["Ge", "4a", 0, 0.313, 0.467], ["O", "4a", 0, 0.4124, 0.785], ["O", "8b", 0.0965, 0.1695, 0.4133], ["O", "8b", 0.2497, 0.0102, 0.7293]]}}, "notes_on_the_results": {"notes": ["Through its 6 O, Bi shares edges with 6 Bi, and corners with 2 Bi (Bi–O–Bi 115°) and 2 Ge. Through its 4 O, Ge shares corners with 4 Bi and 2 Ge (Ge–O–Ge 142°).", "Learned potentials relaxed some other structures of this formula and put them higher, and DFT didn't calculate them, so one may still be lower. The nearest is in space group Pnma, and is estimated to lie about 40 meV per atom higher.", "The relaxed crystal is itself among the listed phases, one from the Materials Project, and the Materials Project or the COD lists a sample in its space group.", "No moments survive from a start with parallel spins.", "The band gap is indirect, from Γ to the zone-boundary point k = (1, 0, 0). The least direct gap lies at Γ. Here k is in the reciprocal axes of the conventional cell.", "Without spin–orbit coupling, a wide gap in r²SCAN of an oxide of Bi is typically within about 10% of the measured edge of absorption."]}, "run_times": {"relaxation_and_ground_state": ["r²SCAN single point, 3 runs (16 atoms): from 6 s (24 k-points) to 24 s (200 k-points) on 4 vCPUs (AMD EPYC), summing to 40 s.", "r²SCAN relaxation (16 atoms, 36 k-points, 7 steps): 23 s on 4 vCPUs (Intel Xeon).", "r²SCAN single point with band energies, 2 runs (16 atoms, 36 k-points): 21 s (bands at 72 k-points) and 22 s (bands at 16 k-points) on 4 vCPUs.", "r²SCAN+SOC single point with band energies, 2 runs (16 atoms, 24 k-points): 49 s (with a search for the band edges over many further k-points) and 58 s (bands at 12 k-points) on 4 vCPUs (Intel Xeon).", "Together these used 14 vCPU-minutes."]}}